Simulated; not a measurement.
{"property": "energy of a planar fault", "host": "SiC", "host_structure": "4H", "fault": "double Shockley stacking fault (6,2) on (0 0 0 1)", "condition": "−3% of normal strain", "series": ["The double Shockley stacking fault (6,2) on (0 0 0 1) in 4H-SiC, by normal strain"], "definition": "The energy is the excess over the perfect crystal, for each unit of the fault's area. The fault's numbers are Zhdanov's, counted towards the Si face. A negative energy means that the faulted crystal lies below the perfect one. The strain lies along the normal, with the plane's lattice held. Every functional's energy is at r²SCAN's constant normal stress, and counts the work done against that, which is most of the strain's effect, so their agreement on it says little.", "method": "r²SCAN, with plane waves and PAW, in a periodic cell of 40 atoms with no vacuum, and one fault in its 49 Å. The stacking defines the structure, so none was searched for. The atoms and the cell relaxed along the normal, keeping the threefold symmetry. The plane waves faded out smoothly about a cutoff of 390 eV, with Gaussian smearing of 0.01 eV, and energies are taken to zero width. It was relaxed on 9×9×1 k-points, and its energy is on 15×15×1. The DFT code's search for lower electronic states ran on each final structure, and included magnetic ones. HSE06, PBEsol and LDA repeated it as single points on r²SCAN's structures, at 390, 390 and 390 eV. The structures were scaled by 1.000 for PBEsol and 0.994 for LDA, which brings the pure host to that functional's own volume. HSE06 took the coarser mesh, and its energies add r²SCAN's change from that to the finer one. TASK gave band edges alone. There is no spin–orbit coupling, and no vibration or temperature. Neighbours are listed out to 2.30 Å, or to 1.22 times the nearest one's distance if that is more.", "known_errors": "Against measured intrinsic, I2 and single Shockley faults in 20 semiconductors, the median error was 10% (6 mJ/m²) in r²SCAN, 11% in HSE06, 18% in PBEsol and 29% in LDA. r²SCAN missed by a factor of 1.7 to 4.6 in ZnO, where it was low, and in GaN, InN, BeO, ZnS and ZnSe, where it was high. Other stackings' energies weren't checked. Cells half as long again moved 14 faults' energies by 1.2 mJ/m² (0.5%) on average, and at most by 9 (2.5%). The effect of strain or of carriers hasn't been checked against measurements.", "fault_energy_mJ_per_m2": {"r2SCAN": -22.0, "HSE06": -6.2, "PBEsol": 1.3, "LDA": -0.9}, "agreement": "A method is within 2 of zero, so the sign is unsure. They span 23.3, or 307% of their mean size.", "band_edges": {"about": "These are one-electron levels of the repeated cell, with no exciton. Each shift is from the perfect crystal's edge, aligned by the atoms' potentials midway between faults, and a narrowing over the gap means that the bands overlap. r²SCAN looked for the edges at the crystal's valleys and along lines of the plane's zone, and the other functionals took its best k-points, which are in the cell's first two reciprocal vectors. A share is a level's within 10 Å of a fault's middle, where 40% of the atoms lie. A level that the fault binds weakly or repels depends on the faults' spacing, and on the field that their steps of potential leave between them. A shift away from the gap comes from the repetition, and a lone fault has none. Against 12 measured falls of an exciton's energy at stacking faults, HSE06's narrowing had a median error of 23% (0.03 eV). It was within 15% for six of seven faults in 4H-SiC and 78% too large for the (4,1) fault, and 31 to 52% too small in GaN, ZnO and GaAs. Other boundaries' levels weren't checked. Cells half as long again moved five narrowings by 0.02 eV (14%) on average, and more than doubled 3C-SiC's, which is polar.", "HSE06": {"perfect_gap_eV": 3.009, "narrowing_eV": 0.749, "last_filled_level": {"shift_eV": 0.018, "share_near_a_fault": 0.44, "k_in_the_plane": [0.0, 0.0]}, "first_empty_level": {"shift_eV": -0.731, "share_near_a_fault": 0.99, "k_in_the_plane": [0.5, 0.0]}}, "r2SCAN": {"perfect_gap_eV": 2.477, "narrowing_eV": 0.735, "last_filled_level": {"shift_eV": 0.02, "share_near_a_fault": 0.44, "k_in_the_plane": [0.0, 0.0]}, "first_empty_level": {"shift_eV": -0.715, "share_near_a_fault": 0.99, "k_in_the_plane": [0.5, 0.0]}}, "TASK": {"perfect_gap_eV": 2.872, "narrowing_eV": 0.868, "last_filled_level": {"shift_eV": 0.023, "share_near_a_fault": 0.44, "k_in_the_plane": [0.0, 0.0]}, "first_empty_level": {"shift_eV": -0.845, "share_near_a_fault": 0.99, "k_in_the_plane": [0.5, 0.0]}}, "agreement_on_the_narrowing": "The methods agree on the sign. They span 0.133, or 17% of their mean size."}, "rise_in_an_electron's_potential_energy_across_the_fault_towards_the_cation_face_eV": {"r2SCAN": -0.359, "HSE06": -0.358, "PBEsol": -0.347, "LDA": -0.349}, "at_the_fault_r2SCAN": {"energy_for_each_cell_of_the_plane_meV": -11.3, "area_of_that_cell_ang2": 8.2, "on_the_coarser_mesh_mJ_per_m2": -22.0, "expansion_along_the_normal_ang": -0.009, "layers_by_cubic_or_hexagonal_stacking": "chchchchccccchchchch", "nearest_inequivalent_atoms": [{"element": "C", "height_ang": -3.96, "stacking": "cubic", "neighbours_ang": "1 Si at 1.849, 3 Si at 1.873", "bader_charge_e": -2.92}, {"element": "Si", "height_ang": -3.37, "stacking": "cubic", "neighbours_ang": "1 C at 1.850, 3 C at 1.873", "bader_charge_e": 2.92}, {"element": "C", "height_ang": -1.52, "stacking": "cubic", "neighbours_ang": "1 Si at 1.850, 3 Si at 1.873", "bader_charge_e": -2.92}, {"element": "Si", "height_ang": -0.93, "stacking": "cubic", "neighbours_ang": "1 C at 1.850, 3 C at 1.873", "bader_charge_e": 2.92}, {"element": "C", "height_ang": 0.92, "stacking": "cubic", "neighbours_ang": "1 Si at 1.850, 3 Si at 1.872", "bader_charge_e": -2.92}, {"element": "Si", "height_ang": 1.51, "stacking": "cubic", "neighbours_ang": "1 C at 1.850, 3 C at 1.872", "bader_charge_e": 2.92}, {"element": "C", "height_ang": 3.36, "stacking": "cubic", "neighbours_ang": "1 Si at 1.850, 3 Si at 1.872", "bader_charge_e": -2.92}, {"element": "Si", "height_ang": 3.95, "stacking": "cubic", "neighbours_ang": "1 C at 1.849, 3 C at 1.872", "bader_charge_e": 2.92}]}, "perfect_crystal_r2SCAN": {"space_group": "P6_3mc (186)", "unstrained_cell_to_which_the_indices_refer": {"a_ang": 3.078, "b_ang": 3.078, "c_ang": 10.076, "alpha": 90.0, "beta": 90.0, "gamma": 120.0}, "bulk_modulus_at_fixed_shape_and_sites_GPa": 227, "unstrained_gap_eV": 2.61, "stress_xx_yy_zz_GPa_tension_positive": [-1.9, -1.9, -18.3], "atoms": [{"element": "C", "neighbours_ang": "1 Si at 1.855, 3 Si at 1.871", "bader_charge_e": -2.92}, {"element": "Si", "neighbours_ang": "1 C at 1.850, 3 C at 1.871", "bader_charge_e": 2.93}, {"element": "Si", "neighbours_ang": "1 C at 1.855, 3 C at 1.874", "bader_charge_e": 2.92}]}, "structure_r2SCAN": {"space_group": "R3m (160)", "cell_ang": [[3.078, 0.0, 0.0], [1.539, 2.665, 0.0], [-1.539, 0.888, 48.862]], "atoms_ang": ["Si 0.000 0.000 0.004", "C 1.539 2.665 1.853", "Si 1.539 0.888 2.450", "C 1.539 0.888 4.304", "Si 1.539 2.665 4.891", "C 1.539 2.665 6.740", "Si 3.078 1.777 7.338", "C 3.078 1.777 9.191", "Si 1.539 2.665 9.779", "C 1.539 2.665 11.628", "Si 1.539 0.888 12.225", "C 1.539 0.888 14.079", "Si 1.539 2.665 14.667", "C 1.539 2.665 16.515", "Si 3.078 1.777 17.113", "C 3.078 1.777 18.966", "Si 1.539 2.665 19.554", "C 1.539 2.665 21.404", "Si 1.539 0.888 21.995", "C 1.539 0.888 23.845", "Si 0.000 1.777 24.435", "C 0.000 1.777 26.285", "Si 1.539 2.665 26.876", "C 1.539 2.665 28.726", "Si 1.539 0.888 29.316", "C 1.539 0.888 31.165", "Si 0.000 1.777 31.762", "C 0.000 1.777 33.616", "Si 1.539 0.888 34.203", "C 1.539 0.888 36.052", "Si 1.539 2.665 36.649", "C 1.539 2.665 38.503", "Si 1.539 0.888 39.091", "C 1.539 0.888 40.939", "Si 0.000 1.777 41.537", "C 0.000 1.777 43.391", "Si 1.539 0.888 43.978", "C 1.539 0.888 45.827", "Si 1.539 2.665 46.424", "C 1.539 2.665 48.278"]}, "run_times": ["r²SCAN relaxation of the perfect crystal, in the DFT code (8 atoms): 12 s on 8 vCPUs (AMD EPYC).", "r²SCAN relaxation of a fault, with single points of it and of the perfect crystal, in the DFT code (40 atoms): 83 s on 16 vCPUs (AMD EPYC).", "HSE06 single points on r²SCAN's structures, in the DFT code (40 atoms): 21 s on one H200.", "PBEsol search for the perfect crystal's volume, in the DFT code (8 atoms): 4 s on 8 vCPUs (AMD EPYC).", "PBEsol single points on r²SCAN's structures, in the DFT code (40 atoms): 34 s on 16 vCPUs (AMD EPYC).", "LDA search for the perfect crystal's volume, in the DFT code (8 atoms): 5 s on 8 vCPUs (AMD EPYC).", "LDA single points on r²SCAN's structures, in the DFT code (40 atoms): 35 s on 16 vCPUs (AMD EPYC).", "TASK single points on r²SCAN's structures, in the DFT code (40 atoms): 74 s on 16 vCPUs (AMD EPYC)."]}